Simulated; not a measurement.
{"formula": "Cs2AgPuCl6", "space_group": "Fm-3m", "property": "magnetic ground state among collinear orders", "method": {"name": "r²SCAN+U (U = 1 eV on Pu)", "program": "dft", "known_error": "Our tests don't give its error for the magnetic order of a compound of Np or Pu, and it can choose the wrong order, or give one to a crystal that really has none."}, "notes": ["The moments are spins alone, and a site's is that within a sphere whose radius is about 0.4 of its atom's shortest bond.", "The values with spin–orbit coupling rest on a further run, with no atom moved and the spins started along c. All the others leave it out. A small change in an actinide's spin doesn't show that the coupling matters little.", "The moments on plutonium are the spins alone, without the orbital moment, which opposes the spin and is usually as large or larger. The real moments on plutonium, and their order, may be quite different, or they may vanish. With five 5f electrons plutonium's real moment is about 1 μB at most, and with six it is zero, so a larger spin here doesn't mean a larger real moment.", "With spin–orbit coupling a gap in r²SCAN+U is usually too narrow, so it needn't be nearer the real one than the gap without."], "caution": "Some of these results are doubtful; see the notes after them.", "structure": {"cell": {"a": 10.87}, "sites": [["Cs", "8c", 0.25, 0.25, 0.25], ["Ag", "4a", 0, 0, 0], ["Pu", "4b", 0.5, 0.5, 0.5], ["Cl", "24e", 0.2505, 0, 0]], "relaxed_in": "r²SCAN+U (U = 1 eV on Pu)", "starting_structure": "a calculated one from the Open Quantum Materials Database"}, "values": {"magnetic_order": "ferromagnetic", "kind_of_order_is_decided_in_this_method": false, "net_moment_μB_per_formula_unit": 5.0, "magnetisation_T": 0.18, "site_moments_μB": {"Pu": 4.7}, "with_spin_orbit": {"sizes_of_spin_moments_μB": {"Pu": 4.54}, "net_spin_moment_μB_per_formula_unit": 4.85}, "without_it_on_the_same_k_points": {"sizes_of_spin_moments_μB": {"Pu": 4.7}, "net_spin_moment_μB_per_formula_unit": 5.0}, "list_of_orders": [{"order": "parallel spins", "energy_meV_per_magnetic_atom": 0}, {"order": "spins opposed in half of the Pu–Pu pairs at 7.69 Å", "energy_meV_per_magnetic_atom": 0.3}, {"order": "spins opposed in 2/3 of the Pu–Pu pairs at 7.69 Å", "energy_meV_per_magnetic_atom": 0.8}]}, "ground_state": {"method": "r²SCAN+U", "program": "dft", "energy_above_hull_meV_per_atom": 0}, "notes_on_the_results": {"notes": ["By their coarse meshes of k-points, the list's energies can be several meV off.", "The magnetic order is undecided, since the lowest states are too close to rank with confidence. One of them has opposed spins and no net moment, and the values are for another. The spins lie 7.7 Å or more apart and hardly couple, so they would be paramagnetic at all but the lowest temperatures.", "This is the lowest state found from three collinear starts. The list's distances and energies, per Pu, are from rougher runs with fewer k-points, on the structure relaxed from parallel spins. With the full k-points, and relaxed only where that promised a gain, the best other state lies 0.3 meV per Pu higher.", "An order of the f orbitals shifts atoms by up to 0.02 Å, which is averaged out in the structure that is given.", "The electrons with a U may settle in several states, and this is the lowest that a search found in this cell. The orbitals with a U have less symmetry than the starting structure, and the atoms were free to follow. A run that starts from free atoms' orbitals, with high parallel spins, ends instead in a metal. That lies 80 meV per atom above the lowest state that a search of the orbitals finds, with both on a starting guess that a learned potential had relaxed and DFT hadn't."]}}